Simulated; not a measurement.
{"formula": "ScIn3F6", "space_group": "I4/m", "property": "relaxed structure and formation energy", "method": {"name": "r²SCAN", "program": "dft", "known_error": "On oxides and halides in our tests, it missed measured formation enthalpies by 0.07 eV per atom and volumes by 1% on average. Its competing phases and elements may have used any of our builds. Put on one zero, their energies agreed within 0.13 meV per atom in nine of ten, but about one magnetic run in fifty ended in another state."}, "notes": ["A learned potential took the relaxation's first steps, and DFT finished it. No distortion of lower symmetry was looked for, except any that an order of spins or orbitals brings, so the crystal may be unstable against one.", "The hull is built from a list of measured and predicted phases of these elements, in the same method. Most of those were relaxed by a learned potential and then loosely by DFT, which in a few left the potential's cell as it was.", "In our tests the cohesive energies of 22 transition metals missed by 0.4 eV per atom on average, and a compound carries its elements' errors in proportion.", "A label such as In1 counts that element's sites, in the structure's order.", "The formation energy is relative to hcp Sc (ferromagnetic in r²SCAN, unlike the real metal; the moments lower that metal by about 40 meV per Sc atom), tetragonal In and F₂ molecules.", "Our list of phases has no other structure of this formula, so none was compared.", "The gap of a halide in r²SCAN is typically 25 to 35% too narrow, by our tests."], "structure": {"cell": {"a": 6.32, "c": 9.239}, "sites": [["Sc", "2a", 0, 0, 0], ["In", "2b", 0, 0, 0.5], ["In", "4d", 0, 0.5, 0.25], ["F", "4e", 0, 0, 0.2183], ["F", "8h", 0.1264, 0.2941, 0]], "relaxed_in": "r²SCAN", "before_relaxation": {"source": "a calculated one from the Open Quantum Materials Database", "space_group": "I4/m", "cell": {"a": 6.126, "c": 9.15}, "sites": [["Sc", "2a", 0, 0, 0], ["In", "2b", 0, 0, 0.5], ["In", "4d", 0, 0.5, 0.25], ["F", "4e", 0, 0, 0.2207], ["F", "8h", 0.1295, 0.3018, 0]]}}, "values": {"formation_energy_eV_per_atom": -2.707, "energy_above_hull_meV_per_atom": 119, "cohesive_energy_eV_per_atom": 4.36, "band_gap_eV": 2.16, "gap_is_direct": false, "least_direct_gap_eV": 2.83, "density_g_per_cm3": 4.53, "volume_Å3_per_atom": 18.45, "magnetic_order": "none", "dimensions_of_bonding": 3, "is_polar": false, "nearest_neighbours_Å": {"Sc–F": 2.02, "In–F": 2.6}, "neighbours": {"Sc": "6 F at 2.02 Å [ScF₆ octahedron]", "In1": "6 F (2 at 2.60 and 4 at 2.70 Å) [InF₆ octahedron]", "In2": "8 F (4 at 2.77 and 4 at 3.17 Å) [4 more F at 3.79 Å]", "F1": "1 Sc at 2.02 Å and 5 In (1 at 2.60 and 4 at 3.17 Å)", "F2": "1 Sc at 2.02 Å and 3 In (1 at 2.70 and 2 at 2.77 Å)"}, "shortest_distances_of_other_pairs_Å": {"Sc–In": 3.91, "In–In": 3.91}, "lowest_mixture_of_other_formulas": [{"formula": "InF2", "space_group": "C2/c", "share_of_atoms": 0.45, "formation_energy_eV_per_atom": -2.498, "structure_is_from": "Alexandria"}, {"formula": "ScF3", "space_group": "Pm-3m", "share_of_atoms": 0.4, "formation_energy_eV_per_atom": -4.256, "structure_is_from": "the Materials Project"}, {"formula": "In", "share_of_atoms": 0.15}], "energy_above_that_mixture_meV_per_atom": 119}, "notes_on_the_results": {"notes": ["Through its 6 F, Sc shares edges with 8 In, and corners with 6 In. Through its 6 F, In1 shares edges with 8 In, and corners with 6 Sc. Through its 8 F, In2 shares edges with 4 Sc and 10 In, and corners with 4 In.", "No moments survive from a start with parallel spins.", "The band gap is indirect, from Γ to the zone-boundary point k = (0.5, 0.5, 0.5). The least direct gap lies at the zone-boundary point k = (0.5, 0.5, 0.5). Here k is in the reciprocal axes of the conventional cell."]}, "run_times": {"relaxation_and_ground_state": ["The learned potential PET-MAD, first guess at the structure, which DFT may not use (10 atoms): 14 s on 4 vCPUs (Intel Xeon).", "r²SCAN single point (10 atoms, 4×4×4 k-mesh, spin-polarised): 9 s on 4 vCPUs (AMD EPYC).", "r²SCAN relaxation (10 atoms, 4×4×4 k-mesh, 6 steps): 12 s on 4 vCPUs (AMD EPYC).", "r²SCAN relaxation (10 atoms, 6×6×6 k-mesh, 2 steps): 7 s on 16 vCPUs (AMD EPYC).", "r²SCAN single point with band energies, 2 runs (10 atoms, 4×4×4 k-mesh): 7 s (bands at 15 k-points) and 11 s (bands at 63 k-points) on 4 vCPUs (AMD EPYC).", "Together these used 5.4 vCPU-minutes."]}}